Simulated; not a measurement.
{"series": "Co (in place of Cu) paired with another guest in CuAl₂", "what_changes": "the other guest", "about": "These values are gathered from the members' own records, and the series may have further members that aren't given here. A pair of members is compared in the methods that have both. The methods disagree on it if two put it in opposite orders, each by more than any stated margin, and it's otherwise too close to tell if one is within that margin. Signs are counted likewise. A percentage is null where the mean size is within the margin. Agreement between methods doesn't show that they're right.", "quantities": [{"quantity": "the greatest binding energy among the forms calculated, positive where the two attract, in eV", "methods_and_checks": ["Plane-wave PAW DFT in VASP 6.6.1, at 0 K and with no zero-point energy, in one periodic supercell of the ideal crystal. The learned potential PET-MAD proposed starts, and r²SCAN relaxed them. PBEsol and RPBE are single points on those structures, scaled to each one's own volume, and might themselves prefer others. All three share r²SCAN's corrections for a denser k-mesh and for elastic images. Against five measured pairs of substitutional metals in Cu and Ag, r²SCAN's mean error is 0.03 eV (29%), and it missed our mark on their differences, so close members may be out of order. It binds six measured pairs with interstitial guests in Nb and Ta 8 to 80% too weakly, which met our mark for two interstitials, and missed it for an interstitial with a substitutional guest. Compounds haven't been checked. In three tests in Al and Cu, a larger cell moved r²SCAN's values by 0.001 to 0.08 eV (2 to 60%)."], "members": [{"member": "C (between the sites)", "note": "r²SCAN's are 3.87 Å apart. Its own record lists doubts.", "r²SCAN": 0.055, "PBEsol": 0.067, "RPBE": 0.058}, {"member": "Co (in place of Cu)", "note": "r²SCAN's are 4.82 Å apart. Its own record lists doubts.", "r²SCAN": 0.035, "PBEsol": 0.024, "RPBE": 0.018}, {"member": "N (between the sites)", "note": "r²SCAN's are 3.81 Å apart.", "r²SCAN": 0.047, "PBEsol": 0.052, "RPBE": 0.049}, {"member": "O (between the sites)", "note": "r²SCAN's are 3.80 Å apart. Its own record lists doubts.", "r²SCAN": 0.065, "PBEsol": 0.067, "RPBE": 0.062}], "agreement": {"margin": 0.02, "all methods": {"on_each_member's_sign": {"agree": 3, "disagree": 0, "too_close_to_tell": 1}, "on_each_pair's_order": {"agree": 1, "disagree": 0, "too_close_to_tell": 5}}, "PBEsol against r²SCAN": {"on_each_member's_sign": {"agree": 4, "disagree": 0}, "on_each_pair's_order": {"agree": 1, "disagree": 0, "too_close_to_tell": 5}, "mean_difference": 0.002, "mean_absolute_difference_as_percent_of_the_mean_size": 14.9, "mean_absolute_difference_in_changes_between_members_as_percent_of_their_mean_size": null}, "RPBE against r²SCAN": {"on_each_member's_sign": {"agree": 3, "disagree": 0, "too_close_to_tell": 1}, "on_each_pair's_order": {"agree": 1, "disagree": 0, "too_close_to_tell": 5}, "mean_difference": -0.00375, "mean_absolute_difference_as_percent_of_the_mean_size": 12.4, "mean_absolute_difference_in_changes_between_members_as_percent_of_their_mean_size": null}}}, {"quantity": "the binding energy of the closest form calculated (r²SCAN's lowest of any within 0.15 Å of the least distance), positive where the two attract, in eV", "methods_and_checks": ["Plane-wave PAW DFT in VASP 6.6.1, at 0 K and with no zero-point energy, in one periodic supercell of the ideal crystal. The learned potential PET-MAD proposed starts, and r²SCAN relaxed them. PBEsol and RPBE are single points on those structures, scaled to each one's own volume, and might themselves prefer others. All three share r²SCAN's corrections for a denser k-mesh and for elastic images. Against five measured pairs of substitutional metals in Cu and Ag, r²SCAN's mean error is 0.03 eV (29%), and it missed our mark on their differences, so close members may be out of order. It binds six measured pairs with interstitial guests in Nb and Ta 8 to 80% too weakly, which met our mark for two interstitials, and missed it for an interstitial with a substitutional guest. Compounds haven't been checked. In three tests in Al and Cu, a larger cell moved r²SCAN's values by 0.001 to 0.08 eV (2 to 60%)."], "members": [{"member": "C (between the sites)", "note": "r²SCAN's are 2.28 Å apart. Its own record lists doubts.", "r²SCAN": 0.044, "PBEsol": 0.067, "RPBE": -0.027}, {"member": "Co (in place of Cu)", "note": "r²SCAN's are 2.49 Å apart. Its own record lists doubts.", "r²SCAN": -0.049, "PBEsol": -0.056, "RPBE": -0.046}, {"member": "N (between the sites)", "note": "r²SCAN's are 3.16 Å apart.", "r²SCAN": -0.092, "PBEsol": -0.088, "RPBE": -0.072}, {"member": "O (between the sites)", "note": "r²SCAN's are 3.13 Å apart. Its own record lists doubts.", "r²SCAN": 0.016, "PBEsol": 0.008, "RPBE": 0.022}], "agreement": {"margin": 0.02, "all methods": {"on_each_member's_sign": {"agree": 2, "disagree": 1, "too_close_to_tell": 1}, "on_each_pair's_order": {"agree": 4, "disagree": 1, "too_close_to_tell": 1}}, "PBEsol against r²SCAN": {"on_each_member's_sign": {"agree": 3, "disagree": 0, "too_close_to_tell": 1}, "on_each_pair's_order": {"agree": 6, "disagree": 0}, "mean_difference": 0.003, "mean_absolute_difference_as_percent_of_the_mean_size": 20.9, "mean_absolute_difference_in_changes_between_members_as_percent_of_their_mean_size": 22.0}, "RPBE against r²SCAN": {"on_each_member's_sign": {"agree": 2, "disagree": 1, "too_close_to_tell": 1}, "on_each_pair's_order": {"agree": 4, "disagree": 1, "too_close_to_tell": 1}, "mean_difference": -0.0105, "mean_absolute_difference_as_percent_of_the_mean_size": 49.8, "mean_absolute_difference_in_changes_between_members_as_percent_of_their_mean_size": 58.4}}}]}